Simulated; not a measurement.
{"material": "amorphous Sb₂₈Se₅₂S₂₀", "family": "selector and phase-change alloys", "design": {"base": "Se", "second": "S", "second_percent": 20, "third": "Sb", "third_percent": 28, "fourth": null, "fourth_percent": 0}, "nominal_atomic_percent": {"S": 20.0, "Sb": 28.0, "Se": 52.0}, "method": "One cell of this glass. A learned potential (a NEP) made a melt of about 100 atoms at 1400 K. The DFT code then cooled it on r²SCAN+rVV10's own forces, from 1200 to 300 K at 14 K/ps under 0.3 GPa, at Γ, with large-core PAW datasets, a cutoff of 300 eV, a smearing of 0.15 eV, steps of 7 fs and a loose convergence of the electrons. It then relaxed the atoms and the volume at 0 K, with its usual datasets. One cell's values scatter about the glass's. The load was chosen to bring six trial glasses near their measured densities when a learned potential cooled them. So fast a quench leaves more disorder than a real glass has, and the composition may really crystallise or unmix. The DFT code calculated the cells in r²SCAN+rVV10 at Γ, without spin. A cell counts as relaxed if no force is over 0.15 eV/Å. A learned potential proposes how the ions follow a strain or a field, and directions in which it slides are pinned. That can leave one cell's modulus a fifth too high. The moduli are Voigt's averages, an upper bound. Neighbours are counted within 0.4 Å of the sum of their covalent radii but not across four-membered rings, and their means are over the atoms. The mean bond length averages each kind of bond's median. The formation energy is from the elements' crystals, in the same build and at the same cutoff but on their own k-meshes, with no correction. The electrons' responses are plain r²SCAN's. ε∞ and the Born charges are by perturbation theory, on a shifted 2×2×2 mesh. The spectrum is the DFT code's, of independent electrons on a 2×2×2 mesh, with the empty bands raised by HSE06's shift. Tauc's line is fitted where α is 100,000 to 400,000 per cm. The index is at 1550 nm, from that spectrum alone. The index leaves out the defects' absorption, below the Tauc gap or under 0.25 eV in r²SCAN. From that cut up to the foot of the range of Tauc's fit, or to 0.2 eV above the cut if that is higher, ε₂ is capped by a curve of Tauc's form, (1 − cut/E)², which is scaled to meet the spectrum there, so that ε₂ falls to zero with no step. That shape is a choice. The cut, and the share of ε₂ that the cap keeps, are the whole glass's. A nearly gapless cell's index can be a fifth from the others'. In plain r²SCAN this cell's gap is 1.39 eV at Γ, but 1.29 eV on the spectrum's mesh, so a gap at Γ overstates its band gap.", "check_against_measurements": "None of these values has been checked against measurements.", "atoms_in_the_cell": {"S": 20, "Sb": 28, "Se": 52}, "density_g_per_cm3": 4.499, "youngs_modulus_gpa": null, "mean_coordination": 2.3, "mean_bond_length_angstrom": 2.502, "formation_energy_ev_per_atom": -0.107, "static_dielectric_constant": 14.223, "refractive_index": 2.829, "tauc_gap_ev": 1.594, "bulk_modulus_gpa": null, "shear_modulus_gpa": null, "electronic_dielectric_constant": 8.176, "hse06_gap_between_levels_at_gamma_ev": 1.838, "failures": [], "structure_relaxed_by_dft": {"cubic_cell_side_angstrom": 14.44, "positions_angstrom": {"S": [[10.019, 5.015, 2.449], [12.468, 14.141, 1.219], [12.506, 3.208, 4.275], [13.877, 4.229, 11.169], [5.511, 9.729, 2.9], [9.956, 1.487, 7.419], [4.306, 10.404, 11.904], [7.167, 7.194, 10.575], [2.616, 3.895, 5.327], [11.124, 13.27, 2.495], [4.351, 6.113, 8.336], [2.031, 13.183, 10.051], [11.837, 8.261, 3.867], [2.68, 9.961, 8.585], [2.796, 2.975, 9.342], [10.736, 9.279, 11.23], [1.914, 1.262, 0.279], [8.844, 2.789, 13.773], [5.981, 1.125, 10.79], [12.665, 14.236, 5.168]], "Sb": [[14.131, 1.791, 5.442], [10.375, 0.699, 5.091], [4.455, 1.313, 5.123], [0.369, 5.923, 9.673], [13.735, 5.392, 4.141], [4.935, 9.741, 9.665], [0.547, 12.433, 8.258], [4.975, 12.885, 11.633], [2.501, 8.738, 6.41], [8.151, 0.002, 8.124], [11.62, 3.553, 10.454], [6.701, 6.923, 8.15], [9.869, 9.434, 4.692], [13.742, 9.789, 4.089], [1.243, 13.318, 12.419], [4.058, 0.914, 8.83], [3.493, 4.669, 14.041], [4.565, 4.47, 10.148], [7.578, 1.615, 1.083], [4.365, 12.139, 6.353], [11.225, 11.942, 7.315], [0.561, 9.869, 11.281], [3.878, 0.321, 1.497], [8.829, 10.321, 10.031], [0.284, 7.681, 0.325], [8.21, 4.914, 10.671], [11.136, 11.14, 12.799], [5.811, 7.354, 13.771]], "Se": [[7.225, 12.892, 12.948], [14.355, 8.979, 6.522], [1.392, 13.388, 3.652], [12.79, 6.128, 7.928], [6.656, 3.848, 1.973], [6.42, 10.351, 6.39], [0.531, 4.96, 0.402], [6.028, 12.112, 9.316], [2.367, 1.227, 12.548], [0.608, 12.237, 1.657], [0.907, 8.111, 2.897], [3.707, 6.911, 0.88], [0.968, 5.103, 6.221], [4.098, 12.438, 0.281], [7.605, 7.347, 1.186], [13.277, 0.053, 8.336], [8.105, 10.775, 12.526], [2.823, 10.761, 4.791], [12.058, 3.912, 7.905], [5.886, 1.941, 7.255], [13.276, 14.244, 12.071], [8.125, 1.41, 10.333], [10.562, 9.445, 7.235], [13.659, 10.457, 13.461], [6.007, 5.075, 5.153], [2.991, 5.837, 11.738], [10.582, 5.836, 11.075], [9.381, 12.762, 5.594], [1.239, 4.423, 2.598], [8.592, 7.146, 4.804], [13.896, 1.184, 10.272], [2.522, 0.284, 6.581], [10.178, 5.429, 4.644], [5.758, 8.708, 4.839], [6.179, 4.797, 13.533], [11.926, 1.795, 0.828], [5.613, 13.489, 4.507], [9.977, 12.698, 9.559], [7.434, 9.611, 1.801], [12.124, 7.357, 0.283], [10.622, 10.249, 0.791], [1.023, 1.251, 3.194], [5.49, 1.135, 14.051], [13.839, 7.587, 11.417], [2.503, 10.963, 1.276], [3.944, 5.173, 4.063], [9.53, 12.289, 1.305], [11.916, 5.21, 1.361], [13.336, 11.007, 9.668], [7.007, 3.121, 4.285], [8.164, 4.82, 8.051], [10.532, 1.448, 13.351]]}}, "notes_on_the_results": {"why_null": "Values of youngs_modulus_gpa, bulk_modulus_gpa and shear_modulus_gpa that aren't known to be sound are left out."}, "run_times": ["melt and quench on a learned NEP in LAMMPS, and an anneal on PET-MAD-S 1.6, of which only 4 hot melts are used here, 6 runs (100 atoms): 954 to 1,348 s each on 4 vCPUs (AMD EPYC).", "r²SCAN+rVV10 dynamics in the DFT code, for one of a quench's four stages, 16 runs (100 atoms): 227 to 388 s each on one H100.", "r²SCAN+rVV10 relaxation, 4 runs (100 atoms): 76 to 147 s each on 8 vCPUs (AMD EPYC).", "r²SCAN optical spectrum and HSE06 levels in the DFT code, 4 runs (100 atoms): 124 to 379 s each on 16 vCPUs (AMD EPYC, Intel Xeon).", "r²SCAN+rVV10 elastic constants in the DFT code, with the ions' moves proposed by the learned potential PET-MAD-S 1.6, 4 runs (100 atoms): 248 to 333 s each on 16 vCPUs (AMD EPYC, Intel Xeon).", "r²SCAN response to a field in the DFT code, 4 runs (100 atoms): 19 to 20 s each on one H100.", "r²SCAN+rVV10 force constants in the DFT code, along moves proposed by the learned potential PET-MAD-S 1.6, 4 runs (100 atoms): 120 to 163 s each on 16 vCPUs (AMD EPYC)."]}